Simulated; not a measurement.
{"formula": "NiPt2Sn4", "space_group": "R-3m", "property": "Bader charges", "method": {"name": "r²SCAN, with Bader's analysis of the density", "program": "our DFT code", "known_error": "In our tests on over 100 crystals, our DFT code's and VASP's mean charges of an element differed by 0.01 e in the median, and by about 0.3 e at most, in perchlorates, where our DFT code's match a calculation with all the electrons."}, "notes": ["Sites are numbered by element in the order of the structure's list, and are given only where an element's atoms differ by 0.05 e or more.", "A Bader charge is not an oxidation state: in a salt it's usually smaller, and in an alloy it also counts how the atoms share the space.", "Our own script averages the atoms' charges, and gives any maximum of the density on a bond between two like atoms of a non-metal or metalloid to those atoms.", "Electrons between the atoms, as in an electride, count as an atom's unless the density has a maximum there.", "The values leave out spin–orbit coupling."], "values": {"mean_charges_e": {"Ni": -0.21, "Pt": -1.21, "Sn": 0.66}, "charges_of_unlike_sites_e": {"Sn1": 0.73, "Sn2": 0.59}, "mean_basin_volumes_Å3": {"Ni": 14.0, "Pt": 23.5, "Sn": 20.3}}, "structure": {"cell": {"a": 4.246, "c": 27.338}, "sites": [["Ni", "3a", 0, 0, 0], ["Pt", "6c", 0, 0, 0.0945], ["Sn", "6c", 0, 0, 0.2009], ["Sn", "6c", 0, 0, 0.3755]], "relaxed_in": "r²SCAN", "starting_structure": "a calculated one from the Alexandria database"}, "ground_state": {"method": "r²SCAN", "program": "our DFT code", "energy_above_hull_meV_per_atom": 25, "magnetic_order": "none"}, "run_times": {"this_property": ["Our DFT code, r²SCAN single point with Bader charges (7 atoms, 722 k-points): 23 s on 4 vCPUs (AMD EPYC)."]}}